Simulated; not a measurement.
{"formula": "NaAcPo2", "space_group": "R-3m", "property": "refractive index and optical absorption", "method": {"name": "r²SCAN with spin–orbit coupling, by independent particles, with the shift that would give HSE06's gap without the coupling, and without excitons, local fields or phonons", "program": "dft", "known_error": "In our tests it missed 15 measured gaps of compounds of Tl, Pb or Bi by 0.4 eV on average, mostly too low, and eight refractive indices were 4% too high."}, "notes": ["Each transition is smeared by 0.1 eV, which limits how well an onset is placed.", "The remaining notes are on the crystal's structure and ground state.", "Nearly all the compounds of Po from which the hull is built are copies of like elements' compounds, so a missing competing phase is likelier than usual.", "Without spin–orbit coupling, the gap in r²SCAN+rVV10 of a compound of Pb, Bi or Po can be far wider than the real one, as it is in PbTe and Bi₂Te₃.", "With spin–orbit coupling a gap in r²SCAN+rVV10 is usually too narrow, so it needn't be nearer the real one than the gap without."], "caution": "The crystal's structure or ground state is in some doubt; see the notes after the results.", "values": {"refractive_index_at_long_wavelengths": 2.82, "electronic_permittivity": 7.98, "refractive_index_at_589_nm": 3.8, "refractive_index_at_589_nm_by_polarisation": {"across c": 4.06, "along c": 3.22}, "birefringence_at_long_wavelengths": 0.158, "birefringence_at_589_nm": 0.844, "abbe_number": null, "onset_of_direct_absorption_at_1_per_μm_eV": 1.71, "onset_above_band_gap_eV": 0.44, "onset_of_direct_absorption_at_10_per_μm_eV": 1.95, "direct_absorption_at_589_nm_per_μm": 20, "efficiency_of_an_ideal_solar_cell_0.5_μm_thick_by_direct_absorption_percent": 20.1}, "structure": {"cell": {"a": 4.834, "c": 22.855}, "sites": [["Na", "3a", 0, 0, 0], ["Ac", "3b", 0, 0, 0.5], ["Po", "6c", 0, 0, 0.2521]], "relaxed_in": "r²SCAN+rVV10", "starting_structure": "a guess, made by putting other elements into a structure that learned potentials had estimated from like compounds, and scaling its cell"}, "ground_state": {"method": "r²SCAN+rVV10", "program": "dft", "energy_above_hull_meV_per_atom": 0, "magnetic_order": "none"}, "notes_on_the_results": {"notes": ["Every transition is moved down by 0.04 eV, which without the coupling would make the least direct gap 2.29 eV, as in HSE06. The coupling narrows r²SCAN's least direct gap by 0.66 eV, to 1.68 eV, which the shift makes 1.64 eV. It narrows r²SCAN's band gap by 0.65 eV, and the same change turns the 1.93 eV in HSE06 into 1.27 eV.", "The polarisations' onsets lie close together: their spread, from where one reaches 1 per μm to where all do, is 0.02 eV.", "Up to 9 eV, the mean ε₂, smoothed by 0.1 eV, has peaks of 8.6 at 2.3 eV and 9.3 at 4.9 eV.", "Light of 589 nm lies above the direct gap, so the index there is the real part of a complex one, which we haven't tested and which can change fast with the wavelength. The mean index doesn't rise from 656 nm to 486, where it is 3.71 and 2.78, so it has no Abbe number.", "Sunlight (AM1.5G) offers 36.7 mA/cm² above the band gap of 1.27 eV, of which a film 500 nm thick on a mirror, with no reflection at its front, absorbs 22.7 by direct transitions. With only the radiative loss of a perfect absorber with that gap, a film's efficiency would be 20.1%. With so indirect a gap a real film also absorbs with a phonon's help, as silicon does, and could be far more efficient.", "Without the coupling, by the same functional and shift, absorption would reach 1 per μm at 2.31 eV, which is 0.38 eV above its band gap of 1.93 eV; the index at 589 nm would be 3.25; a film's efficiency would be 12.9%.", "The remaining notes are on the crystal's structure and ground state.", "The crystal's relaxation moved far from the starting structure."]}, "run_times": {"this_property": ["r²SCAN single point, 2 runs (4 atoms): 5 s (64 k-points) and 11 s (256 k-points) on 4 vCPUs (Intel Xeon).", "r²SCAN single point with band energies, 4 runs (4 atoms, 64 k-points): from 4 s (bands at 4 k-points) to 10 s (bands at 48 k-points) on 4 vCPUs, summing to 25 s.", "HSE06 single point with band energies (4 atoms, 64 k-points, bands at 4 k-points): 16 s on 16 vCPUs (AMD EPYC).", "r²SCAN+SOC single point with band energies (4 atoms, 64 k-points, with a search for the band edges over many further k-points): 29 s on 16 vCPUs (AMD EPYC).", "r²SCAN+SOC single point with independent-particle optics (4 atoms, 108 k-points, 13,500-point k-mesh for the optics, 78 empty bands): 9.1 min on 32 vCPUs (AMD EPYC).", "r²SCAN single point with independent-particle optics (4 atoms, 108 k-points, 13,500-point k-mesh for the optics, 39 empty bands): 1.9 min on 16 vCPUs (AMD EPYC).", "r²SCAN single point with independent-particle optics (4 atoms, 108 k-points, 39 empty bands, k·p interpolation between the k-points): 4.7 min on 4 vCPUs (Intel Xeon).", "Together these used 5.9 vCPU-hours."]}}